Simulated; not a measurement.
{"formula": "La3Sc2Mg3", "space_group": "Immm", "property": "altermagnetism and spin splitting", "method": {"name": "r²SCAN", "program": "dft", "known_error": "Its classing of a given order agreed with a second analysis for all 137 antiferromagnets in our tests, so it is as sure as the calculated order and structure."}, "notes": ["The remaining notes are on the crystal's structure and ground state.", "r²SCAN can give a metal moments that are too large, or that the real one lacks, and can choose the wrong order."], "structure": {"cell": {"a": 3.726, "b": 5.643, "c": 22.492}, "sites": [["La", "2a", 0, 0, 0], ["La", "4j", 0.5, 0, 0.3702], ["Sc", "4i", 0, 0, 0.239], ["Mg", "2c", 0.5, 0.5, 0], ["Mg", "4j", 0.5, 0, 0.1288]], "relaxed_in": "r²SCAN", "starting_structure": "a calculated one from the Alexandria database"}, "values": {"is_altermagnet": false, "largest_spin_moment_within_a_sphere_μB": 0.3}, "ground_state": {"method": "r²SCAN", "program": "dft", "energy_above_hull_meV_per_atom": 64, "magnetic_order": "antiferromagnetic"}, "notes_on_the_results": {"notes": ["In the calculated order, spins are parallel out to 10.15 Å, and opposed in all of the Sc–Sc pairs at 10.75 Å and in none at 11.18 Å. The real crystal's pattern can be another.", "It isn't an altermagnet, since a translation takes one spin's atoms to the other's, which makes the two spins' bands the same at every k-point. None of the orders that were searched is one."]}}